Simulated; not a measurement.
{"formula": "TiTeSe", "space_group": "P2_1/m", "property": "one free layer's structure and bands, and the energy to peel it off the crystal", "method": {"name": "r²SCAN+rVV10", "program": "dft", "known_error": "In our tests its exfoliation energies lay within the wide scatter of measurements for three crystals and 35% under the one measurement for a fourth, and of gapless layers only graphene has been compared, whose work function it put 0.3 eV too low."}, "notes": ["The layer's values leave out spin–orbit coupling.", "The shortest contact between the crystal's layers is Te–Se.", "The layer was relaxed with about 14 Å of vacuum between its images, keeping its symmetry, and wasn't tested for distortions or unstable vibrations. Its cell is converged to about 0.3% by its stress, with any steps made between relaxations in fixed cells.", "The space group and the ground state are the bulk crystal's, as are the sizes of the errors in the later notes, though their warnings about the method hold for the layer too."], "caution": "Some of these results are doubtful; see the notes after them.", "values": {"exfoliation_energy_meV_per_Å2": 19.8, "exfoliation_energy_meV_per_atom": 77, "exfoliation_energy_from_a_better_stacking_meV_per_Å2": 20.9, "layer_band_gap_eV": 0.0, "layer_states_at_fermi_level_per_eV_per_atom": 0.3, "layer_band_overlap_eV": 0.44, "layer_work_function_eV": 5.13, "layer_magnetic_order": "none", "layer_thickness_between_outermost_nuclei_Å": 3.49, "layer_strain_when_freed_percent": {"least": -0.2, "greatest": -0.1}, "layer_spacing_in_the_crystal_Å": 6.51, "shortest_contact_between_layers_Å": 3.79}, "structure": {"free_layer": {"layer_group_in_its_standard_setting": "p2_1/m11", "cell": {"a": 3.639, "b": 6.349, "gamma": 90.0}, "columns": ["element", "x", "y", "height_Å"], "atoms": [["Ti", 0.25, 0.7633, -0.017], ["Ti", 0.75, 0.2367, 0.017], ["Te", 0.25, 0.4198, -1.744], ["Te", 0.75, 0.5802, 1.744], ["Se", 0.75, 0.9139, -1.489], ["Se", 0.25, 0.0861, 1.489]], "relaxed_in": "r²SCAN+rVV10"}, "bulk_crystal": {"cell": {"a": 6.356, "b": 3.648, "c": 6.516, "beta": 92.14}, "sites": [["Ti", "2e", 0.2357, 0.25, 0.0055], ["Te", "2e", 0.5921, 0.25, 0.2635], ["Se", "2e", 0.9071, 0.25, 0.7685]], "relaxed_in": "r²SCAN+rVV10", "starting_structure": "a calculated one from the Open Quantum Materials Database"}}, "ground_state": {"method": "r²SCAN+rVV10", "program": "dft", "energy_above_hull_meV_per_atom": 12, "magnetic_order": "none"}, "notes_on_the_results": {"notes": ["By an estimate from runs of rigid layers, the crystal would gain 1.1 meV/Å² by sliding its layers to another stacking.", "The layer's bands overlap only slightly, and the method makes gaps too narrow, so the real layer may have one.", "The remaining notes are on the crystal's structure and ground state.", "The crystal lies 12 meV per atom above another structure of this formula, one from the Materials Project in space group P3m1."]}, "run_times": {"this_property": ["r²SCAN+rVV10 single point, 11 runs (6 atoms): from 8 s to 19 s (both of those: 1,350 k-points) on 16 vCPUs (AMD EPYC), summing to 2.6 min.", "r²SCAN+rVV10 single point, 2 runs (6 atoms, 135 k-points, cell with vacuum): 22 to 36 s each on 4 vCPUs (Intel Xeon).", "r²SCAN+rVV10 relaxation in a fixed cell, 4 runs (6 atoms, 135 k-points, cell with vacuum): from 9 s (5 steps) to 15 s (4 steps) on 16 vCPUs, summing to 49 s.", "r²SCAN+rVV10 single point with band energies, 3 runs (6 atoms, 135 k-points, cell with vacuum): from 6 s (bands at 20 k-points) to 23 s (bands at 176 k-points) on 16 vCPUs, summing to 36 s.", "Together these used 68 vCPU-minutes."]}}